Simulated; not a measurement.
{"formula": "NdMn6Sn6", "space_group": "Immm", "property": "Bader charges", "method": {"name": "r²SCAN, with Bader's analysis of the density", "program": "our DFT code", "known_error": "In our tests on ten compounds of lanthanides with 4f in the core, our DFT code's charge on the lanthanide was 0.03 to 0.08 e higher than VASP's, and no other element's differed by more."}, "notes": ["Sites are numbered by element in the order of the structure's list, and are given only where an element's atoms differ by 0.05 e or more.", "A Bader charge is not an oxidation state: in a salt it's usually smaller, and in an alloy it also counts how the atoms share the space.", "Our own script averages the atoms' charges, and gives any maximum of the density on a bond between two like atoms of a non-metal or metalloid to those atoms.", "Electrons between the atoms, as in an electride, count as an atom's unless the density has a maximum there.", "The values leave out spin–orbit coupling.", "The remaining notes are on the crystal's structure and ground state.", "Nd is calculated as trivalent, with its 4f electrons held in the core, so their moment and levels are left out. Its PAW file is pslibrary's, regenerated with an added f projector that was set by agreement with VASP.", "The ground state's values with spin–orbit coupling are our DFT code's without it, plus the changes that VASP finds in r²SCAN, since our DFT code can't add it with our PAW files that hold 4f electrons in the core.", "r²SCAN can give a metal moments that are too large, or that the real one lacks, and can choose the wrong order.", "r²SCAN's large moments on Mn made several metals' volumes over 5% too large in our tests."], "caution": "The crystal's structure or ground state is in some doubt; see the notes after the results.", "structure": {"cell": {"a": 5.762, "b": 9.126, "c": 29.554}, "sites": [["Nd", "2a", 0, 0, 0], ["Nd", "4j", 0.5, 0, 0.169], ["Mn", "4h", 0, 0.254, 0.5], ["Mn", "8k", 0.25, 0.25, 0.25], ["Mn", "8l", 0, 0.2526, 0.166], ["Mn", "16o", 0.2508, 0.2475, 0.0834], ["Sn", "4g", 0, 0.3385, 0], ["Sn", "4i", 0, 0, 0.1121], ["Sn", "4i", 0, 0, 0.2235], ["Sn", "4i", 0, 0, 0.4459], ["Sn", "4j", 0.5, 0, 0.0559], ["Sn", "4j", 0.5, 0, 0.279], ["Sn", "4j", 0.5, 0, 0.3934], ["Sn", "8l", 0, 0.1582, 0.3311]], "relaxed_in": "r²SCAN", "starting_structure": "a calculated one from the Materials Project"}, "values": {"mean_charges_e": {"Nd": 1.35, "Mn": 0.3, "Sn": -0.53}, "charges_of_unlike_sites_e": {"Mn1": 0.26, "Mn2": 0.28, "Mn3": 0.32, "Mn4": 0.32, "Sn1": -0.43, "Sn2": -0.86, "Sn3": -0.61, "Sn4": -0.32, "Sn5": -0.78, "Sn6": -0.46, "Sn7": -0.36, "Sn8": -0.47}, "mean_basin_volumes_Å3": {"Nd": 20.5, "Mn": 14.7, "Sn": 25.1}}, "ground_state": {"method": "r²SCAN", "program": "our DFT code", "energy_above_hull_meV_per_atom": 11, "magnetic_order_without_4f_moments": "ferrimagnetic", "kind_of_order_is_decided_in_this_method": false}, "notes_on_the_results": {"notes": ["The remaining notes are on the crystal's structure and ground state.", "The magnetic order is undecided, since the lowest states are too close to rank with confidence."]}, "run_times": {"this_property": ["Our DFT code, r²SCAN single point with Bader charges (39 atoms, 120 k-points, spin-polarised): 11 min on 16 vCPUs (Intel Xeon)."]}}